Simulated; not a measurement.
{"formula": "Cu4O(PO4)2", "space_group": "P-1", "property": "electric field gradients and quadrupole couplings", "method": {"name": "r²SCAN+U (U = 3 eV on Cu)", "program": "dft", "known_error": "In our tests on 74 crystals, none a known magnet or with a U, 83 quadrupole couplings lay typically 10% from the measured ones, but small ones can be far off, and in four salts with nearly degenerate d orbitals Fe's Mössbauer splittings were mostly 1.6 to 3 times too large."}, "notes": ["The gradients are for atoms at rest. Vzz is the tensor's principal value of largest size. A coupling is the size of eQVzz/h, for the isotope's tabulated quadrupole moment Q (Stone, IAEA, INDC(NDS)-0833, 2021). A site's number counts its element's sites in the structure's order.", "The gradients are those of the magnetic state, whose order, uneven filling of the orbitals or slight distortion can give a site a gradient or an asymmetry that the structure's symmetry forbids. Where it makes a site's atoms differ, the largest is given. An NQR line leaves out the hyperfine field of that order, which would split it.", "The remaining notes are on the crystal's structure and ground state.", "In our tests on ten oxides and oxychlorides of divalent Cu, the gap in r²SCAN with a U missed measured ones by 0.4 eV on average, and was from 1.0 too narrow to 0.4 too wide.", "r²SCAN+U can choose the wrong magnetic order, or give one to a crystal that really has none."], "caution": "Some of these results are doubtful; see the notes after them.", "structure": {"cell": {"a": 6.261, "b": 7.561, "c": 8.04, "alpha": 99.51, "beta": 112.22, "gamma": 98.36}, "sites": [["Cu", "2i", 0.0862, 0.3798, 0.2387], ["Cu", "2i", 0.151, 0.882, 0.5873], ["Cu", "2i", 0.347, 0.828, 0.0646], ["Cu", "2i", 0.3936, 0.6109, 0.7625], ["P", "2i", 0.1253, 0.2395, 0.8474], ["P", "2i", 0.4983, 0.2839, 0.5779], ["O", "2i", 0.0121, 0.0855, 0.6658], ["O", "2i", 0.0227, 0.774, 0.0382], ["O", "2i", 0.1463, 0.43, 0.8046], ["O", "2i", 0.2054, 0.7772, 0.798], ["O", "2i", 0.2466, 0.2941, 0.4632], ["O", "2i", 0.3502, 0.7194, 0.5356], ["O", "2i", 0.3697, 0.2108, 0.9705], ["O", "2i", 0.3819, 0.5325, 0.2621], ["O", "2i", 0.4966, 0.8775, 0.3294]], "relaxed_in": "r²SCAN+U (U = 3 eV on Cu)", "starting_structure": "a measured one from the Crystallography Open Database"}, "values": {"sites": {"Cu1": {"Vzz_1e21_V_per_m2": 19.5, "asymmetry": 0.48, "Vzz_axis": "towards a neighbouring O", "isotope": "63Cu", "quadrupole_coupling_size_MHz": 104, "highest_NQR_line_MHz": 53.7}, "Cu2": {"Vzz_1e21_V_per_m2": -19.7, "asymmetry": 0.09, "Vzz_axis": "at 80° to its shortest bond (to O)", "isotope": "63Cu", "quadrupole_coupling_size_MHz": 105, "highest_NQR_line_MHz": 52.3}, "Cu3": {"Vzz_1e21_V_per_m2": -10.7, "asymmetry": 0.22, "Vzz_axis": "at 89° to its shortest bond (to O)", "isotope": "63Cu", "quadrupole_coupling_size_MHz": 57.1, "highest_NQR_line_MHz": 28.8}, "Cu4": {"Vzz_1e21_V_per_m2": 18.9, "asymmetry": 0.29, "Vzz_axis": "towards a neighbouring O", "isotope": "63Cu", "quadrupole_coupling_size_MHz": 101, "highest_NQR_line_MHz": 51.0}, "P1": {"Vzz_1e21_V_per_m2": 0.77, "asymmetry": 0.84}, "P2": {"Vzz_1e21_V_per_m2": 2.64, "asymmetry": 0.77}, "O1": {"Vzz_1e21_V_per_m2": 9.84, "asymmetry": 0.77, "isotope": "17O", "quadrupole_coupling_size_MHz": 6.09, "highest_NQR_line_MHz": 1.67}, "O2": {"Vzz_1e21_V_per_m2": 9.8, "asymmetry": 0.63, "isotope": "17O", "quadrupole_coupling_size_MHz": 6.07, "highest_NQR_line_MHz": 1.71}, "O3": {"Vzz_1e21_V_per_m2": 9.29, "asymmetry": 0.64, "isotope": "17O", "quadrupole_coupling_size_MHz": 5.75, "highest_NQR_line_MHz": 1.62}, "O4": {"Vzz_1e21_V_per_m2": 3.0, "asymmetry": 0.19, "isotope": "17O", "quadrupole_coupling_size_MHz": 1.86, "highest_NQR_line_MHz": 0.554}, "O5": {"Vzz_1e21_V_per_m2": 9.62, "asymmetry": 0.32, "isotope": "17O", "quadrupole_coupling_size_MHz": 5.96, "highest_NQR_line_MHz": 1.75}, "O6": {"Vzz_1e21_V_per_m2": 9.46, "asymmetry": 0.71, "isotope": "17O", "quadrupole_coupling_size_MHz": 5.86, "highest_NQR_line_MHz": 1.62}, "O7": {"Vzz_1e21_V_per_m2": 9.31, "asymmetry": 0.46, "isotope": "17O", "quadrupole_coupling_size_MHz": 5.76, "highest_NQR_line_MHz": 1.67}, "O8": {"Vzz_1e21_V_per_m2": -8.89, "asymmetry": 0.82, "isotope": "17O", "quadrupole_coupling_size_MHz": 5.5, "highest_NQR_line_MHz": 1.5}, "O9": {"Vzz_1e21_V_per_m2": 9.34, "asymmetry": 0.58, "isotope": "17O", "quadrupole_coupling_size_MHz": 5.78, "highest_NQR_line_MHz": 1.64}}}, "ground_state": {"method": "r²SCAN+U", "program": "dft", "energy_above_hull_meV_per_atom": 6, "magnetic_order": "antiferromagnetic"}, "notes_on_the_results": {"notes": ["By Löwdin's projections, Cu1's d orbitals hold 9.25 electrons, and dxy + dx²−y² − (dxz + dyz)/2 − dz² is +0.65, with z along the axis of Vzz; Cu2's d orbitals hold 9.22 electrons, and dxy + dx²−y² − (dxz + dyz)/2 − dz² is −0.71, with z along the axis of Vzz; Cu4's d orbitals hold 9.27 electrons, and dxy + dx²−y² − (dxz + dyz)/2 − dz² is +0.67, with z along the axis of Vzz. These counts move charge from anions to cations, so they compare only between sites with like neighbours, and to about 0.03 electron. A positive imbalance makes Vzz more positive, but uneven p orbitals, which aren't counted, often outweigh it.", "Where the asymmetry is near 1, Vzz's sign and axis say little.", "The remaining notes are on the crystal's structure and ground state.", "The electrons with a U may settle in several states, and this is the lowest that a search found in this cell."]}, "run_times": {"this_property": ["r²SCAN+U single point with electric field gradients (60 atoms, 64 k-points, spin-polarised): 5.4 min on 16 vCPUs (AMD EPYC).", "r²SCAN+U single point (60 atoms, 64 k-points, spin-polarised): 9.1 min on 16 vCPUs (AMD EPYC).", "Together these used 3.9 vCPU-hours."]}}